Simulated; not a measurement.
{"formula": "NaGa(SeO4)2", "space_group": "C2/m", "property": "spin–orbit splittings at the band edges", "method": {"name": "r²SCAN with spin–orbit coupling", "program": "dft", "known_error": "In our tests on 11 semiconductors with no atom heavier than tellurium, r²SCAN's split-off energies were typically 5% under the measured ones (in Carrier and Wei, arXiv:cond-mat/0403409), while its gaps are usually too narrow, and its spin splittings have had only one test against measurement (Sakano et al., arXiv:1205.3005)."}, "notes": ["The bands, and so the gap, were made self-consistent with spin–orbit coupling, with no atom moved.", "The crystal has an inversion, which with time reversal keeps every level twofold, so no band's spins are split.", "Coordinates of k are in the reciprocal axes of the conventional cell.", "The remaining notes are on the crystal's structure and ground state.", "The gap in r²SCAN is typically 20 to 30% too narrow, by our tests."], "structure": {"cell": {"a": 8.119, "b": 5.392, "c": 7.122, "beta": 92.36}, "sites": [["Na", "2a", 0, 0, 0], ["Ga", "2c", 0, 0, 0.5], ["Se", "4i", 0.3645, 0, 0.7206], ["O", "4i", 0.2369, 0, 0.5341], ["O", "4i", 0.2852, 0, 0.9232], ["O", "8j", 0.0153, 0.2508, 0.296]], "relaxed_in": "r²SCAN", "starting_structure": "a calculated one, made by putting other elements into a structure from the Materials Project or the Crystallography Open Database and relaxing it with the learned potential PET-OMat"}, "values": {"r²SCAN_gap_without_the_coupling_eV": 3.48, "r²SCAN_gap_with_the_coupling_eV": 3.48, "valence_top_at": "zone-boundary point k = (1, 0, 0)", "conduction_bottom_at": "Γ", "valence_spin_splitting_meV": 0, "valence_spin_splitting_coefficient_α_eV_Å": 0, "conduction_spin_splitting_meV": 0, "conduction_spin_splitting_coefficient_α_eV_Å": 0}, "ground_state": {"method": "r²SCAN", "program": "dft", "energy_above_hull_meV_per_atom": 0, "magnetic_order": "none"}, "notes_on_the_results": {"notes": ["Without the coupling, neither edge is a threefold level that lies clear of the other bands, so no split-off energy is given."]}, "run_times": {"this_property": ["r²SCAN+SOC single point with band energies (12 atoms, 64 k-points, with a search for the band edges over many further k-points): 14 s on 16 vCPUs (Intel Xeon)."]}}